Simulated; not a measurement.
{"formula": "GeSi", "space_group": "F-43m", "property": "a dopant's or impurity's charge states, levels and formation energy", "of": {"defect": "Pt on Ge's site"}, "series": ["Guests on Ge's site in GeSi (F-43m)", "Pt on Ge's site in different crystals"], "results": {"r²SCAN": {"method": {"name": "r²SCAN supercell at one k-point, searched from several starting structures in PBEsol, corrected for its size, and set against HSE06's band edges, with the energies of the states that are stable or nearly so from a larger supercell of 128 atoms at four k-points", "program": "VASP 6.6.1 for the supercells and the alignment of the band edges, and our DFT code for the host's permittivities, gap in HSE06 and competing phases, with our own scripts for the search, the relaxations and the size correction", "known_error": "As it's run here, against 33 measured levels of 4d and 5d metals on a site (21 in Si or Ge), this method was 0.18 eV off on average, or 14% of the gap (35% at worst), and mostly too high, where guessing mid-gap is 26% off. Any that it didn't find in the gap (5) count as at its edge. That passed our mark. The tests of the method as it's run here weren't blind: the calculation, and our rules for which values count, were refined after results on those cases had been seen, though nothing was fitted to them. Formation energies were checked only for 8 interstitial 3d metals in Si, and were 0.43 eV (16%) from measured ones on average, and mostly too low.", "formation_energies": "They are VASP's, all raised by 0.02 eV, which is our DFT code's difference from it on single points at a charge of 0, each with its own elements. That is because VASP's PAW files here are lighter."}, "values": {"host_band_gap_in_HSE06_eV": 1.09, "stable_charges": [1, 0, -1, -2], "transition_levels": [{"charges": "+1/0", "above_valence_band_eV": 0.21, "below_conduction_band_eV": 0.88}, {"charges": "0/-1", "above_valence_band_eV": 0.69, "below_conduction_band_eV": 0.4}, {"charges": "-1/-2", "above_valence_band_eV": 1.08, "below_conduction_band_eV": 0.02}], "formation_energy_with_fermi_level_at_valence_band_top_eV": {"+1": 1.3, "0": 1.51, "-1": 2.2, "-2": 3.28}, "formation_energy_with_fermi_level_in_mid_gap_eV": 1.51, "growth_for_these_energies": {"favours_the_defect": "most", "chemical_potentials_from_elements_at_0_K_eV": {"Pt": -1.38, "Ge": 0.0}, "in_equilibrium_with": ["the phases into which the crystal would decompose, in its place", "elemental Ge", "elemental Si", "solid PtSi from the Materials Project"]}, "unpaired_electrons": {"+1": 1, "0": 0, "-1": 1, "-2": 0}, "capture_of_a_carrier": {"check_of_the_relaxation_energy": {"method": "r²SCAN in VASP, on its own structures, corrected for each cell's size", "in_the_first_supercell_at_one_k_point_eV": 0.13, "in_128_atoms_with_four_k_points_eV": 0.07, "note": "With those four the defect's level is a partly filled band, which can hide a real Jahn–Teller distortion, so that cell's value may itself be too low."}, "doubt": "In r²SCAN a larger supercell with four k-points makes the relaxation energy 46% lower. With those four the defect's level is a partly filled band, which can hide a real Jahn–Teller distortion, so that cell's value may itself be too low. Neither cell's value is known to be right. This capture's own is the first cell's, so it and the distance, Huang–Rhys factor, barrier and emission that go with it can't be trusted. The zero-phonon line doesn't depend on it.", "charge_before": -1, "captures": "hole", "zero_phonon_line_eV": 0.7, "relaxation_energy_eV": 0.13, "mean_phonon_energy_meV": 34, "huang_rhys_factor": null, "classical_barrier_to_nonradiative_capture_eV": null, "emission_peak_if_radiative_eV": null, "emission_width_at_300_K_eV": null}}, "bader_charges": {"method": "Bader's partition of r²SCAN's density in our DFT code, on VASP's structures and spins, in units of e. They are usually much smaller than formal charges.", "by_the_cell's_charge": {"+1": {"guest": -1.7, "atom_that_it_replaces": -0.35, "nearest_neighbours": [{"element": "Si", "count": 4, "mean_charge": 0.66, "in_the_perfect_crystal": 0.35}]}, "0": {"guest": -1.87, "atom_that_it_replaces": -0.35, "nearest_neighbours": [{"element": "Si", "count": 4, "mean_charge": 0.72, "in_the_perfect_crystal": 0.35}]}, "−1": {"guest": -2.03, "atom_that_it_replaces": -0.35, "nearest_neighbours": [{"element": "Si", "count": 4, "mean_charge": 0.78, "in_the_perfect_crystal": 0.35}]}, "−2": {"guest": -2.28, "atom_that_it_replaces": -0.35, "nearest_neighbours": [{"element": "Si", "count": 4, "mean_charge": 0.88, "in_the_perfect_crystal": 0.35}]}}}, "second_code": {"method": "Our DFT code repeated the stable states in r²SCAN as single points on VASP's structures and spins, with its own PAW files and its own energies of the elements. It then searched each for a lower electronic state, with the spin free and the atoms held. The structures, the band edges, any change in a larger supercell and any hydrogen-like estimate are taken from the first calculation, so those aren't checked.", "levels_above_valence_band": {"(+1/0)": {"VASP_eV": 0.21, "dft_eV": 0.22, "difference_as_percent_of_the_gap": 0.5}, "(0/−1)": {"VASP_eV": 0.69, "dft_eV": 0.69, "difference_as_percent_of_the_gap": -0.2}, "(−1/−2)": {"VASP_eV": 1.08, "dft_eV": 1.07, "difference_as_percent_of_the_gap": -0.5}}, "formation_energy_from_the_elements_in_mid_gap": {"VASP_eV": 0.11, "dft_eV": 0.12, "difference_as_percent": 16.8}, "search_by_charge": {"+1": "It found no state more than 0.05 eV lower.", "0": "It found no state more than 0.05 eV lower.", "−1": "It found no state more than 0.05 eV lower.", "−2": "It found no state more than 0.05 eV lower."}}, "g0w0": {"method": "Our DFT code ran G₀W₀ from r²SCAN, without spin–orbit coupling, on the host's own cell, with a k-mesh of 4×4×4, and on the defect's closed shells, with the supercell's 54 sites and one k-point. A closed shell's quasiparticle gives the level with the atoms held, and our own code corrects that for the cell's size, taking its charge as a point. VASP's energy of the relaxation that follows is added where an electron leaves, and subtracted where one arrives. A level that takes several electrons at once is the mean of its steps. These levels weren't converged in the cell's size or checked against measurements, and a d or f level can depend strongly on the functional from which G₀W₀ starts.", "host's_gap_eV": 1.18, "levels": {"(0/−1)": {"r²SCAN's_level_as_percent_of_HSE06's_gap": 64, "G₀W₀'s_level_above_its_valence_band_eV": 0.72, "as_percent_of_its_gap": 61, "steps": [{"from_charge": 0, "to_charge": -1, "G₀W₀'s_level_with_the_atoms_held_eV": 0.94, "r²SCAN's_relaxation_energy_eV": 0.17, "change_in_a_larger_supercell_eV": -0.05}]}, "(−1/−2)": {"r²SCAN's_level_as_percent_of_HSE06's_gap": 98, "G₀W₀'s_level_above_its_valence_band_eV": 1.14, "as_percent_of_its_gap": 97, "steps": [{"from_charge": -2, "to_charge": -1, "G₀W₀'s_level_with_the_atoms_held_eV": 0.92, "r²SCAN's_relaxation_energy_eV": 0.19, "change_in_a_larger_supercell_eV": 0.03}]}}}}, "HSE06": {"method": {"name": "HSE06 supercell at one k-point, with the atoms relaxed from where r²SCAN left them after a search in PBEsol, and corrected for its size, with r²SCAN's changes of energy in a larger supercell of 128 atoms at four k-points", "program": "Our DFT code, after the semilocal runs in VASP 6.6.1, with our own scripts for the search, the relaxations and the size correction", "known_error": "As it's run here, against 33 measured levels of 4d and 5d metals on a site (21 in Si or Ge), this method was 0.12 eV off on average, or 10% of the gap (32% at worst), and mostly too high, where guessing mid-gap is 26% off. Any that it didn't find in the gap (6) count as at its edge. That passed our mark. The tests of the method as it's run here weren't blind: the calculation, and our rules for which values count, were refined after results on those cases had been seen, though nothing was fitted to them."}, "values": {"host_band_gap_eV": 1.09, "stable_charges": [1, 0, -1, -2], "transition_levels": [{"charges": "+1/0", "above_valence_band_eV": 0.12, "below_conduction_band_eV": 0.98}, {"charges": "0/-1", "above_valence_band_eV": 0.65, "below_conduction_band_eV": 0.44}, {"charges": "-1/-2", "above_valence_band_eV": 1.02, "below_conduction_band_eV": 0.07}], "capture_of_a_carrier": {"check_of_the_relaxation_energy": {"method": "r²SCAN in VASP, on its own structures, corrected for each cell's size", "in_the_first_supercell_at_one_k_point_eV": 0.13, "in_128_atoms_with_four_k_points_eV": 0.07, "note": "With those four the defect's level is a partly filled band, which can hide a real Jahn–Teller distortion, so that cell's value may itself be too low."}, "doubt": "In r²SCAN a larger supercell with four k-points makes the relaxation energy 46% lower. With those four the defect's level is a partly filled band, which can hide a real Jahn–Teller distortion, so that cell's value may itself be too low. Neither cell's value is known to be right. This capture's own is the first cell's, so it and the distance, Huang–Rhys factor, barrier and emission that go with it can't be trusted. The zero-phonon line doesn't depend on it.", "charge_before": -1, "captures": "hole", "zero_phonon_line_eV": 0.65, "relaxation_energy_eV": 0.16, "mean_phonon_energy_meV": 34, "huang_rhys_factor": null, "classical_barrier_to_nonradiative_capture_eV": null, "emission_peak_if_radiative_eV": null, "emission_width_at_300_K_eV": null}}}, "DD-RSH-CAM": {"method": {"name": "DD-RSH-CAM supercell at one k-point, with the atoms relaxed from where r²SCAN left them after a search in PBEsol, and corrected for its size, with r²SCAN's changes of energy in a larger supercell of 128 atoms at four k-points", "program": "Our DFT code, after the semilocal runs in VASP 6.6.1, with our own scripts for the search, the relaxations and the size correction", "known_error": "As it's run here, against 31 measured levels of 4d and 5d metals on a site (21 in Si or Ge), this method was 0.17 eV off on average, or 13% of the gap (32% at worst), and mostly too high, where guessing mid-gap is 25% off. Any that it didn't find in the gap (6) count as at its edge. That passed our mark. It gave no value for 2 more. The tests of the method as it's run here weren't blind: the calculation, and our rules for which values count, were refined after results on those cases had been seen, though nothing was fitted to them."}, "values": {"host_band_gap_eV": 1.01, "stable_charges": [1, 0, -1, -2], "transition_levels": [{"charges": "+1/0", "above_valence_band_eV": 0.12, "below_conduction_band_eV": 0.89}, {"charges": "0/-1", "above_valence_band_eV": 0.66, "below_conduction_band_eV": 0.35}, {"charges": "-1/-2", "above_valence_band_eV": 1.0, "below_conduction_band_eV": 0.0}], "capture_of_a_carrier": {"check_of_the_relaxation_energy": {"method": "r²SCAN in VASP, on its own structures, corrected for each cell's size", "in_the_first_supercell_at_one_k_point_eV": 0.13, "in_128_atoms_with_four_k_points_eV": 0.07, "note": "With those four the defect's level is a partly filled band, which can hide a real Jahn–Teller distortion, so that cell's value may itself be too low."}, "doubt": "In r²SCAN a larger supercell with four k-points makes the relaxation energy 46% lower. With those four the defect's level is a partly filled band, which can hide a real Jahn–Teller distortion, so that cell's value may itself be too low. Neither cell's value is known to be right. This capture's own is the first cell's, so it and the distance, Huang–Rhys factor, barrier and emission that go with it can't be trusted. The zero-phonon line doesn't depend on it.", "charge_before": -1, "captures": "hole", "zero_phonon_line_eV": 0.66, "relaxation_energy_eV": 0.17, "mean_phonon_energy_meV": 34, "huang_rhys_factor": null, "classical_barrier_to_nonradiative_capture_eV": null, "emission_peak_if_radiative_eV": null, "emission_width_at_300_K_eV": null}}}}, "formation_energy_from_the_elements_in_mid_gap": {"about": "The guest comes from its element at 0 K, and any atom that it replaces returns to its own, so no compound limits their chemical potentials. The Fermi level is in the middle of HSE06's gap, and each method has its own lowest charge there. The elements have r²SCAN's structures and magnetic orders in each method, but for weak moments and moves worth under 0.05 eV, and any change that r²SCAN found in a larger supercell is added in each. Unless it's noted otherwise, the r²SCAN and rev-vdW-DF2 values are VASP's, shifted by our DFT code's difference from it on single points in r²SCAN. The HSE06 value comes from the same code and supercells as its levels, with no dispersion forces. The rev-vdW-DF2 value comes from single points in VASP on r²SCAN's structures and spins, at each charge within 0.5 eV of the lowest in r²SCAN. HSE06's and rev-vdW-DF2's formation energies haven't been checked against measurements. HSE06's value rests on elemental Pt, and a hybrid is poorly suited to a metal with partly filled d bands.", "r²SCAN": {"program": "VASP, shifted towards our DFT code", "charge": 0, "energy_eV": 0.12}, "HSE06": {"program": "our DFT code", "charge": 0, "energy_eV": 0.23, "by_charge_with_fermi_level_at_valence_band_top_eV": {"+1": 0.11, "0": 0.23, "−1": 0.88, "−2": 1.91}}, "rev-vdW-DF2": {"program": "VASP, shifted towards our DFT code", "charge": 0, "energy_eV": 0.05}, "agreement": {"on_the_sign": "too near zero to tell", "spread_eV": 0.18, "spread_as_percent_of_the_mean_size": 135}}, "explaining_quantities": {"about": "These are for the first supercell, and the charges that came out stable, except those whose energy is only an estimate. Each functional relaxes from the last one's structure, and stops once it's predicted to gain under 8 meV more (16 in r²SCAN, after its first step), so distances may be a few hundredths of an Å off its own minimum, or still the last one's. One k-point can split bonds that should be equal, by as much as 6% for a soft centre in a narrow gap, and so a splitting of that size doesn't show a real distortion. A guest's move off its site may be false too. Orbitals are Kohn–Sham ones at the supercell's one k-point, which misses the band edges, and count from that functional's own valence-band top with no correction for the cell's charge, so they aren't transition levels. The nearest atoms needn't all be bonded.", "host_band_edges_on_r²SCAN's_structure_with_the_mean_potentials_aligned": {"r²SCAN": {"valence_band_top_eV": 0.0, "conduction_band_bottom_eV": 0.78}, "HSE06": {"valence_band_top_eV": -0.21, "conduction_band_bottom_eV": 0.89}}, "host_static_permittivity_in_r²SCAN_principal_values": [13.0, 13.0, 13.0], "r²SCAN": {"moments_and_shares": "within VASP's atomic spheres", "nearest_atoms_of_the_replaced_atom_Å": {"Si": [2.4, 2.4, 2.41, 2.4]}, "by_charge": {"+1": {"nearest_atoms_Å": {"Si": [2.35, 2.36, 2.37, 2.37]}, "guest_off_its_site_Å": 0.05, "largest_move_of_a_host_atom_Å": 0.11, "the_cell's_moment_μB": 1, "moment_on_the_guest_μB": 0.18, "highest_filled_orbital": {"eV": -0.43, "percent_on_the_guest": 20}, "lowest_empty_orbital": {"eV": 0.01, "percent_on_the_guest": 35}}, "0": {"nearest_atoms_Å": {"Si": [2.31, 2.32, 2.35, 2.35]}, "guest_off_its_site_Å": 0.18, "largest_move_of_a_host_atom_Å": 0.24, "the_cell's_moment_μB": 0, "highest_filled_orbital": {"eV": -0.31, "percent_on_the_guest": 28}, "lowest_empty_orbital": {"eV": 0.57, "percent_on_the_guest": 35}}, "-1": {"nearest_atoms_Å": {"Si": [2.3, 2.31, 2.32, 2.32]}, "guest_off_its_site_Å": 0.17, "largest_move_of_a_host_atom_Å": 0.2, "the_cell's_moment_μB": 1, "moment_on_the_guest_μB": 0.2, "highest_filled_orbital": {"eV": 0.33, "percent_on_the_guest": 34}, "lowest_empty_orbital": {"eV": 0.68, "percent_on_the_guest": 36}}, "-2": {"no_atom_moved_in_this_functional": true, "nearest_atoms_Å": {"Si": [2.27, 2.27, 2.28, 2.28]}, "guest_off_its_site_Å": 0.13, "largest_move_of_a_host_atom_Å": 0.28, "the_cell's_moment_μB": 0, "highest_filled_orbital": {"eV": 0.36, "percent_on_the_guest": 35}, "lowest_empty_orbital": {"eV": 1.18, "percent_on_the_guest": 34}}}}, "HSE06": {"moments_and_shares": "Hirshfeld's and Voronoi's, in our DFT code", "nearest_atoms_of_the_replaced_atom_Å": {"Si": [2.4, 2.4, 2.41, 2.4]}, "by_charge": {"+1": {"nearest_atoms_Å": {"Si": [2.35, 2.36, 2.38, 2.38]}, "guest_off_its_site_Å": 0.07, "largest_move_of_a_host_atom_Å": 0.12, "the_cell's_moment_μB": 1, "moment_on_the_guest_μB": 0.24, "highest_filled_orbital": {"eV": -0.48, "percent_on_the_guest": 12}, "lowest_empty_orbital": {"eV": 0.3, "percent_on_the_guest": 21}}, "0": {"nearest_atoms_Å": {"Si": [2.31, 2.32, 2.35, 2.35]}, "guest_off_its_site_Å": 0.22, "largest_move_of_a_host_atom_Å": 0.26, "the_cell's_moment_μB": 0, "highest_filled_orbital": {"eV": -0.43, "percent_on_the_guest": 13}, "lowest_empty_orbital": {"eV": 0.91, "percent_on_the_guest": 22}}, "-1": {"nearest_atoms_Å": {"Si": [2.3, 2.31, 2.32, 2.32]}, "guest_off_its_site_Å": 0.19, "largest_move_of_a_host_atom_Å": 0.21, "the_cell's_moment_μB": 1, "moment_on_the_guest_μB": 0.27, "highest_filled_orbital": {"eV": 0.28, "percent_on_the_guest": 21}, "lowest_empty_orbital": {"eV": 1.0, "percent_on_the_guest": 22}}, "-2": {"nearest_atoms_Å": {"Si": [2.28, 2.28, 2.3, 2.3]}, "guest_off_its_site_Å": 0.12, "largest_move_of_a_host_atom_Å": 0.27, "the_cell's_moment_μB": 0, "highest_filled_orbital": {"eV": 0.34, "percent_on_the_guest": 21}, "lowest_empty_orbital": {"eV": 1.6, "percent_on_the_guest": 21}}}}, "DD-RSH-CAM": {"moments_and_shares": "Hirshfeld's and Voronoi's, in our DFT code", "nearest_atoms_of_the_replaced_atom_Å": {"Si": [2.4, 2.4, 2.41, 2.4]}, "by_charge": {"+1": {"nearest_atoms_Å": {"Si": [2.34, 2.35, 2.37, 2.37]}, "guest_off_its_site_Å": 0.06, "largest_move_of_a_host_atom_Å": 0.13, "the_cell's_moment_μB": 1, "moment_on_the_guest_μB": 0.23, "highest_filled_orbital": {"eV": -0.46, "percent_on_the_guest": 12}, "lowest_empty_orbital": {"eV": 0.28, "percent_on_the_guest": 20}}, "0": {"nearest_atoms_Å": {"Si": [2.3, 2.31, 2.34, 2.35]}, "guest_off_its_site_Å": 0.21, "largest_move_of_a_host_atom_Å": 0.27, "the_cell's_moment_μB": 0, "highest_filled_orbital": {"eV": -0.42, "percent_on_the_guest": 12}, "lowest_empty_orbital": {"eV": 0.89, "percent_on_the_guest": 21}}, "-1": {"nearest_atoms_Å": {"Si": [2.3, 2.3, 2.31, 2.31]}, "guest_off_its_site_Å": 0.18, "largest_move_of_a_host_atom_Å": 0.22, "the_cell's_moment_μB": 1, "moment_on_the_guest_μB": 0.26, "highest_filled_orbital": {"eV": 0.28, "percent_on_the_guest": 20}, "lowest_empty_orbital": {"eV": 0.96, "percent_on_the_guest": 21}}, "-2": {"nearest_atoms_Å": {"Si": [2.27, 2.27, 2.29, 2.29]}, "guest_off_its_site_Å": 0.11, "largest_move_of_a_host_atom_Å": 0.28, "the_cell's_moment_μB": 0, "highest_filled_orbital": {"eV": 0.33, "percent_on_the_guest": 19}, "lowest_empty_orbital": {"eV": 1.54, "percent_on_the_guest": 3}}}}}, "structure": {"host": {"relaxed_in": "r²SCAN", "relaxed_by": "our DFT code", "cell": {"a": 5.547}, "sites": [["Ge", "4a", 0, 0, 0], ["Si", "4c", 0.25, 0.25, 0.25]], "starting_structure": "a calculated one from the Materials Project"}, "defect_in_r²SCAN": {"supercell_vectors_Å": [[-8.32, 0.0, 8.32], [0.0, 8.32, 8.32], [-8.32, 8.32, 0.0]], "the_16_nearest_atoms_from_the_guest_by_charge_Å": {"+1": [["Si", 1.4, 1.23, 1.42], ["Si", -1.4, 1.26, -1.42], ["Si", -1.34, -1.38, 1.39], ["Si", 1.37, -1.38, -1.36], ["Ge", -2.76, 2.7, 0.0], ["Ge", 2.77, 2.7, -0.01], ["Ge", -0.01, 2.7, 2.78], ["Ge", 0.01, 2.7, -2.78], ["Ge", -2.75, -2.79, -0.01], ["Ge", -0.01, -2.79, -2.77], ["Ge", 2.77, -2.79, 0.01], ["Ge", -2.77, 0.01, 2.79], ["Ge", 2.79, 0.01, -2.78], ["Ge", 0.02, -2.79, 2.78], ["Ge", -2.8, -0.06, -2.81], ["Ge", 2.81, -0.07, 2.82]], "0": [["Si", 1.46, 1.0, 1.48], ["Si", -1.45, 1.06, -1.47], ["Si", -1.28, -1.44, 1.34], ["Si", 1.33, -1.44, -1.3], ["Ge", 2.77, 2.53, 0.05], ["Ge", -2.77, 2.55, -0.04], ["Ge", 0.05, 2.54, 2.78], ["Ge", -0.04, 2.55, -2.78], ["Ge", -2.76, -0.12, 2.78], ["Ge", 2.78, -0.12, -2.76], ["Ge", -2.73, -2.89, 0.01], ["Ge", 0.01, -2.89, -2.74], ["Ge", 2.76, -2.89, 0.01], ["Ge", 0.01, -2.9, 2.77], ["Ge", -2.84, -0.22, -2.85], ["Ge", 2.87, -0.22, 2.87]], "-1": [["Si", 1.42, 1.1, 1.44], ["Si", -1.41, 1.13, -1.44], ["Si", 1.26, -1.49, -1.25], ["Si", -1.23, -1.49, 1.28], ["Ge", -2.77, 2.59, -0.05], ["Ge", 2.78, 2.58, 0.05], ["Ge", 0.06, 2.58, 2.79], ["Ge", -0.04, 2.59, -2.78], ["Ge", 2.73, -0.14, -2.72], ["Ge", -2.71, -0.15, 2.73], ["Ge", -2.8, -0.17, -2.81], ["Ge", -2.73, -2.91, 0.01], ["Ge", 0.01, -2.91, -2.74], ["Ge", 2.82, -0.17, 2.83], ["Ge", 2.75, -2.91, 0.0], ["Ge", 0.01, -2.91, 2.76]], "-2": [["Si", 1.18, -1.52, -1.21], ["Si", -1.19, -1.52, 1.2], ["Si", -1.35, 1.22, -1.37], ["Si", 1.35, 1.23, 1.37], ["Ge", -2.67, -0.15, 2.67], ["Ge", 2.67, -0.15, -2.68], ["Ge", -2.77, 2.65, -0.07], ["Ge", 2.77, 2.66, 0.06], ["Ge", -0.06, 2.66, -2.78], ["Ge", 0.05, 2.67, 2.78], ["Ge", 2.75, -0.07, 2.76], ["Ge", -2.76, -0.07, -2.76], ["Ge", 2.73, -2.89, -0.03], ["Ge", -2.74, -2.89, 0.01], ["Ge", -0.02, -2.9, 2.74], ["Ge", 0.0, -2.9, -2.75]]}}}, "notes": {"on all the methods": ["Charges from +2 to −2 were calculated, in a supercell of 54 atoms whose images lie 11.8 Å apart. There, at one mean-value k-point, away from Γ, VASP relaxed 42 defect structures with PBEsol, and then, with r²SCAN, the best at each charge that the defect held. A relaxation stops, often at its first step in the second functional, once it is predicted to gain under 4 meV more in the first or 8 meV in the second (16 after its first step), and that gain is counted. One that runs out of steps may have up to 50 meV left. The size correction (after Kumagai and Oba) uses a static permittivity of 13.0. Of the structures in PBEsol, 24 began from random distortions, at charges of +1, 0, −1 and −2. Where PBEsol left other forms near the best there, the lowest few were relaxed in r²SCAN too. That stage found no clearly lower state that is counted.", "An electron that might trap itself beside it wasn't sought.", "Only the nearest neighbours are listed, so longer bonds may be left out.", "Every value leaves out spin–orbit coupling, which in r²SCAN narrows the host's gap by 0.06 eV (7%). It is strong in the 5d shell of Pt, so any level or spin that involves that shell is less sure.", "The host was relaxed with its symmetry kept. On a coarser k-mesh that both codes took, VASP's gap with the supercell's PAW files differs from our DFT code's in HSE06 by +0.009 eV (+0.9%), and in DD-RSH-CAM by +0.058 eV (+5.8%). The conduction-band bottom is set by our DFT code's gap, so depths below it from VASP's cells would change by as much against VASP's own.", "DD-RSH-CAM's share of exact exchange comes from the electronic permittivity in r²SCAN, and wasn't made self-consistent. Fitted to the screening in the random-phase approximation on r²SCAN's bands, its inverse range is 1.22 Å⁻¹.", "The search can still miss a lower structure. In 91 settled defects of a random sample, twelve further random starting structures at each charge that they held lowered the least energy at some Fermi level by over 0.1 eV in 11, in r²SCAN's first supercell. The median of those falls was 0.4 eV (17% of the gap), and the largest 1.9 eV. Counting unstable charges too, 27 of 424 states fell by over 0.1 eV. This record's values include no such further random structures.", "To scale any error here, 0.1 eV is 9.1% of this crystal's gap in HSE06. The tests and other runs of ours that the methods' notes cite mostly used earlier builds of the programs."], "on r²SCAN": ["Aligned by the mean electrostatic potential, HSE06's valence-band top lies 0.21 eV below r²SCAN's, and its conduction-band bottom 0.11 eV above r²SCAN's, whose gap is 0.78 eV with the supercell's settings. Unless it is said below, a deep level stays put while those edges move, so its depth changes by that edge's shift.", "With r²SCAN, VASP also relaxed the states that are stable or nearly so in a larger supercell, of 128 atoms whose images lie 15.7 Å apart, and corrected them likewise. That changed their energies by +0.15 eV at +1, +0.44 eV at 0, +0.39 eV at −1 and +0.42 eV at −2. In that cell they and the perfect crystal were last relaxed with four k-points in place of one, which by itself changed their energies by up to 0.23 eV. The results include those changes, while the structures and the relaxation that follows a capture are the first cell's. Any other charge takes the change of the nearest one that was repeated. Counting from the valence-band top, the first cell alone gave (0/−1) at 0.74 eV; (−1/−2) at 1.05 eV. A still larger cell might move (+1/0) and the formation energy by up to as much again, either way.", "At a charge of 0, it has 4 Si at 2.31 to 2.35 Å, where Ge had 4 Si at 2.40 Å. At a charge of −1, with one unpaired electron and 38% of the atoms' spin on one Pt, it has 4 Si at 2.31 Å, where Ge had 4 Si at 2.40 Å. At a charge of +1, with one unpaired electron and 49% of the atoms' spin on one Pt and one Si, it has 4 Si at 2.35 to 2.37 Å, where Ge had 4 Si at 2.40 Å. At a charge of −2, it has 4 Si at 2.27 Å, where Ge had 4 Si at 2.40 Å.", "These energies put the crystal 14 meV per atom above its competing phases of other formulas, which is within the functional's error, so it is taken as level with them, which narrows the chemical potentials' range or fixes them.", "At a charge of −1 the defect can capture a hole from the valence-band top, which frees 0.70 eV. The atoms then move, by 2.0 amu^½ Å in mass-weighted distance, and give 0.13 eV to phonons. By the forces that set off that motion, the phonons' mean energy is 34 meV. Any error in HSE06's gap passes into these energies. This isn't the light of a transition within Pt's own d or f shells, which wasn't calculated. In our tests of an earlier version of this method in GaN, emission peaks were 0.15 to 0.9 eV too low, or 4 to 26% of its gap. In r²SCAN a larger supercell with four k-points makes the relaxation energy 46% lower. With those four the defect's level is a partly filled band, which can hide a real Jahn–Teller distortion, so that cell's value may itself be too low. Neither cell's value is known to be right. This capture's own is the first cell's, so it and the distance, Huang–Rhys factor, barrier and emission that go with it can't be trusted. The zero-phonon line doesn't depend on it.", "Where Pt has a partly filled d or f shell, its levels are less sure, since r²SCAN misplaces such a shell. That near the conduction-band bottom, and at so high a charge, (−1/−2) may not lie in the gap at all, given the error of the correction for the cell's size.", "At a charge of +2, where it isn't stable, the last carriers may be the band's own, which only so small a cell holds near the defect. The level (+1/0) lies inside r²SCAN's own valence band, and would leave the gap if it moved with that edge to HSE06's. The level (−1/−2) lies inside r²SCAN's own conduction band, and would leave the gap if it moved with that edge to HSE06's.", "The chemical potentials rest on energies at 0 K in r²SCAN, by our DFT code, of the elements, the host and any competing phases, each relaxed within its symmetry and searched for lower magnetic states in small cells. Those phases were picked from lists of known and predicted crystals by earlier calculations and learned potentials' estimates, so one may have been missed. Unmeasured cells that seem to be only the host with a little of the guest weren't counted."], "on HSE06": ["Our DFT code then relaxed the perfect cell and five of the defect's structures in HSE06, on the same lattice. The perfect cell's atoms hardly moved. The valence-band top is the perfect cell's highest level, moved by HSE06's step from its k-point to the true top, and the gap of 1.1 eV is HSE06's by our DFT code.", "At each structure's end our DFT code searched for a lower electronic state, with the net spin free. The atoms were held in that search, so it can miss a state that is lower only once they have moved. For the states that count it found none more than 0.03 eV lower.", "With r²SCAN, VASP also relaxed the states that are stable or nearly so in a larger supercell, of 128 atoms whose images lie 15.7 Å apart, and corrected them likewise. That changed their energies by +0.15 eV at +1, +0.44 eV at 0, +0.39 eV at −1 and +0.42 eV at −2. In that cell they and the perfect crystal were last relaxed with four k-points in place of one, which by itself changed their energies by up to 0.23 eV. HSE06 wasn't run in that cell, and its energies at those charges are given the same changes. A still larger cell might move a level by up to as much again, either way. Any other charge takes the change of the nearest one that was repeated.", "As the Fermi level rises through the gap, the defect's charge goes from +1 to 0, then −1, then −2. (+1/0) lies 0.12 eV above the valence-band top and 0.98 eV below the conduction-band bottom. (0/−1) lies 0.65 eV above the valence-band top and 0.44 eV below the conduction-band bottom. (−1/−2) lies 1.02 eV above the valence-band top and 0.07 eV below the conduction-band bottom.", "Counting from the valence-band top, the study from r²SCAN's energies, in the same gap, has (+1/0) at 0.21 eV; (0/−1) at 0.70 eV; (−1/−2) at 1.08 eV.", "At a charge of 0, it has 4 Si at 2.31 to 2.35 Å, where Ge had 4 Si at 2.40 Å. At a charge of +1, with one unpaired electron and 53% of the atoms' spin on one Pt and two Si, it has 4 Si at 2.35 to 2.38 Å, where Ge had 4 Si at 2.40 Å. At a charge of −1, with one unpaired electron, it has 4 Si at 2.31 Å, where Ge had 4 Si at 2.40 Å. At a charge of −2, it has 4 Si at 2.29 Å, where Ge had 4 Si at 2.40 Å.", "The defect's own relaxation in HSE06 gained 0.01 eV at +2, 0.01 eV at +1, 0.01 eV at 0, 0.00 eV at −1 and 0.01 eV at −2.", "At a charge of −1 the defect can capture a hole from the valence-band top, which frees 0.65 eV. The atoms then move, by 2.2 amu^½ Å in mass-weighted distance, and give 0.16 eV to phonons. By the forces that set off that motion, the phonons' mean energy is 34 meV. Any error in HSE06's gap passes into these energies. This isn't the light of a transition within Pt's own d or f shells, which wasn't calculated. This hybrid's light, as it's calculated here, wasn't checked against measurement. In r²SCAN a larger supercell with four k-points makes the relaxation energy 46% lower. With those four the defect's level is a partly filled band, which can hide a real Jahn–Teller distortion, so that cell's value may itself be too low. Neither cell's value is known to be right. This capture's own is the first cell's, so it and the distance, Huang–Rhys factor, barrier and emission that go with it can't be trusted. The zero-phonon line doesn't depend on it.", "Where Pt has a partly filled d or f shell, its levels are less sure, since its starting structures and spins come from semilocal functionals, and a hybrid too can misplace such a shell. That near the conduction-band bottom, and at so high a charge, (−1/−2) may not lie in the gap at all, given the error of the correction for the cell's size."], "on DD-RSH-CAM": ["Our DFT code then relaxed the perfect cell and five of the defect's structures in DD-RSH-CAM, on the same lattice. The perfect cell's atoms hardly moved. The valence-band top is the perfect cell's highest level, moved by DD-RSH-CAM's step from its k-point to the true top, and the gap of 1.0 eV is DD-RSH-CAM's by our DFT code. DD-RSH-CAM's share of exact exchange falls from 100% at short range to 8% at long range, which is the inverse of the crystal's electronic permittivity, and is half way between at 0.4 Å.", "At each structure's end our DFT code searched for a lower electronic state, with the net spin free. The atoms were held in that search, so it can miss a state that is lower only once they have moved. For the states that count it found none more than 0.03 eV lower.", "With r²SCAN, VASP also relaxed the states that are stable or nearly so in a larger supercell, of 128 atoms whose images lie 15.7 Å apart, and corrected them likewise. That changed their energies by +0.15 eV at +1, +0.44 eV at 0, +0.39 eV at −1 and +0.42 eV at −2. In that cell they and the perfect crystal were last relaxed with four k-points in place of one, which by itself changed their energies by up to 0.23 eV. DD-RSH-CAM wasn't run in that cell, and its energies at those charges are given the same changes. A still larger cell might move a level by up to as much again, either way. Any other charge takes the change of the nearest one that was repeated.", "As the Fermi level rises through the gap, the defect's charge goes from +1 to 0, then −1, then −2. (+1/0) lies 0.12 eV above the valence-band top and 0.89 eV below the conduction-band bottom. (0/−1) lies 0.66 eV above the valence-band top and 0.35 eV below the conduction-band bottom. (−1/−2) lies 1.00 eV above the valence-band top and 0.00 eV below the conduction-band bottom.", "Counting from the valence-band top, the study from r²SCAN's energies, in HSE06's gap of 1.1 eV, has (+1/0) at 0.21 eV; (0/−1) at 0.70 eV; (−1/−2) at 1.08 eV. That puts (+1/0) 0.88 eV, (0/−1) 0.40 eV and (−1/−2) 0.02 eV below HSE06's conduction-band bottom.", "At a charge of 0, it has 4 Si at 2.30 to 2.35 Å, where Ge had 4 Si at 2.40 Å. At a charge of +1, with one unpaired electron and 51% of the atoms' spin on one Pt and two Si, it has 4 Si at 2.34 to 2.37 Å, where Ge had 4 Si at 2.40 Å. At a charge of −1, with one unpaired electron, it has 4 Si at 2.30 Å, where Ge had 4 Si at 2.40 Å. At a charge of −2, it has 4 Si at 2.28 Å, where Ge had 4 Si at 2.40 Å.", "The defect's own relaxation in DD-RSH-CAM gained 0.01 eV at +2, 0.01 eV at +1, 0.01 eV at 0, 0.01 eV at −1 and 0.01 eV at −2.", "At a charge of −1 the defect can capture a hole from the valence-band top, which frees 0.66 eV. The atoms then move, by 2.2 amu^½ Å in mass-weighted distance, and give 0.17 eV to phonons. By the forces that set off that motion, the phonons' mean energy is 34 meV. Any error in DD-RSH-CAM's gap passes into these energies. This isn't the light of a transition within Pt's own d or f shells, which wasn't calculated. This hybrid's light, as it's calculated here, wasn't checked against measurement. In r²SCAN a larger supercell with four k-points makes the relaxation energy 46% lower. With those four the defect's level is a partly filled band, which can hide a real Jahn–Teller distortion, so that cell's value may itself be too low. Neither cell's value is known to be right. This capture's own is the first cell's, so it and the distance, Huang–Rhys factor, barrier and emission that go with it can't be trusted. The zero-phonon line doesn't depend on it.", "Where Pt has a partly filled d or f shell, its levels are less sure, since its starting structures and spins come from semilocal functionals, and a hybrid too can misplace such a shell. That near the conduction-band bottom, and at so high a charge, (−1/−2) may not lie in the gap at all, given the error of the correction for the cell's size."]}, "run_times": ["HSE06 single point, with a search for lower states, in our DFT code, 2 runs (54 atoms): 11 to 12 s each on one H200.", "HSE06 relaxation, with a search for lower states, in our DFT code, 5 runs (54 atoms): 13 to 20 s each on one H200.", "HSE06 band edges of the host in our DFT code (2 atoms): 5 s on 16 vCPUs (AMD EPYC).", "HSE06 relaxation, with a search for lower states, in our DFT code (54 atoms): 14 s on one H100.", "DD-RSH-CAM single point, with a search for lower states, in our DFT code, 2 runs (54 atoms): 16 to 24 s each on one H200.", "DD-RSH-CAM relaxation, with a search for lower states, in our DFT code, 2 runs (54 atoms): 13 to 29 s each on one H100.", "DD-RSH-CAM band edges of the host in our DFT code (2 atoms): 7 s on 16 vCPUs (AMD EPYC).", "DD-RSH-CAM relaxation, with a search for lower states, in our DFT code, 4 runs (54 atoms): 18 to 33 s each on one H200.", "HSE06 single point of a reference in our DFT code, 2 runs (1 to 2 atoms): 9 to 20 s each on 8 vCPUs (AMD EPYC).", "r²SCAN single point, with a search for lower states, in our DFT code, 5 runs (54 atoms): 62 to 148 s each on 8 vCPUs (AMD EPYC).", "r²SCAN single point of a reference in our DFT code, 2 runs (1 to 2 atoms): 3 to 4 s each on 8 vCPUs (AMD EPYC).", "G₀W₀ of the host in our DFT code (2 atoms): 24 s on 16 vCPUs (Intel Xeon).", "G₀W₀ of a doped supercell in our DFT code, 2 runs (54 atoms): 73 to 123 s each on 16 vCPUs (Intel Xeon)."]}